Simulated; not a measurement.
{"fragment": "SiF3CH3", "formula": "SiCH3F3", "face": "ZrSi₂(021)", "about": "Part of a network of reactions for the thermal atomic layer deposition of ZrSi2 on itself. The slab was cut from the crystal at rev-vdW-DF2's lattice (a = 3.698, b = 14.789, c = 3.674 Å), and is 8.9 Å thick, with its lowest 56% of atoms held and Si outermost. In rev-vdW-DF2 it had the lowest surface energy, by only 2.8%, of 36 endings of 9 low-index faces that aren't polar, each in its smallest cell, at chemical potentials midway between those of the film's equilibria with its two neighbouring solids. In rev-vdW-DF2's tests of this slab with Cl, CO and an adatom, a finer k-mesh than the energies' moved an energy of adsorption by up to 0.02 eV (1.3%), a wider cell (where the site was the same) by 0.03 eV (2.3%), and more held layers by 0.10 eV (7.1%), where the percentages are of those energies' mean size. By rev-vdW-DF2's static energies this ending would take up more Si even at the film's Si-poor limit, so a lone fragment here binds to a face that would probably be partly covered.", "method": "Plane-wave PAW DFT. rev-vdW-DF2 made the structures and vibrations, from starts that learned potentials proposed, and r²SCAN+rVV10, optB88-vdW and RPBE are single points on those structures. optB88-vdW is close kin to rev-vdW-DF2, so their agreement shows little, and RPBE has no dispersion, so it binds large fragments too weakly. A star marks what is adsorbed. Each fragment is alone in its cell on a clean face, where a film that grows is crowded and rough. Energies are electronic, with no zero-point energy unless they say so. The slab is Zr18Si36, with its lowest 30 atoms held, in a cell of 0.92 nm² by 27.5 Å, with a dipole correction. Its k-mesh is 2×2 shifted for structures and 3×3 for energies, which are extrapolated from a Gaussian smearing of 0.2 eV. Each energy had a search for lower electronic states. rev-vdW-DF2's also tested for a magnet, and the other methods have spin only where it found one. Free molecules and solids were relaxed in rev-vdW-DF2 too, in cells and meshes of their own, and each method has one cutoff for them and the slab. Atoms count as bonded within 1.22 times the sum of their covalent radii plus 0.1 Å, and hollows of different stacking aren't told apart. Wavenumbers are with the slab held still, so by the reduced mass the stretch of a bond to one of its atoms is too low, by up to about half where that atom is much the lighter.", "search": "The learned potential PET-MAD relaxed 112 starts, which were made by bringing the free molecule down onto the face, so a form that lies behind a barrier isn't among them. It then tried 96 changes to the lowest. Another learned potential relaxed 144 more starts. DFT relaxed 5 of the proposed structures.", "known_errors": ["Against 9 binding energies of H, O and small molecules on Ru, Rh and Ir, derived from measurements, the mean absolute error was 0.33 eV (29% of the mean size) in rev-vdW-DF2, 0.49 (43%) in r²SCAN+rVV10, 0.33 (29%) in optB88-vdW and 0.29 (25%) in RPBE. In rev-vdW-DF2, all of them were too strong. RPBE's error is mostly that of NH₃ and two alkanes, which it binds too weakly or not at all. In rev-vdW-DF2, 7 differences between them of over 0.2 eV (0.61 on average) were 25% off, and 100% had the right sign. So rev-vdW-DF2 missed our pass mark (0.2 eV and 25%, with differences under 50% off and 85% right in sign). Trends between faces are barely tested. No measured case had a halogen, a precursor or a large ligand, or was on Mo or a compound.", "A random 75 early fragments were searched again, about three times as hard and from another seed. In rev-vdW-DF2 that found a state over 0.1 eV lower (3% of a mean formation energy) in 6 of them, by at most 0.8 eV. The larger ones among them had had about 50 to 65 starts on PET-MAD, where later ones have 112."], "adsorption_energy_eV": {"reaction": "SiF3CH3(g) → SiF3CH3*", "rev-vdW-DF2": -0.28, "r²SCAN+rVV10": -0.32, "optB88-vdW": -0.37, "RPBE": 0.11, "range": "0.48 eV, 178% of their mean size (0.09 eV without RPBE)", "signs": "differ, but only by RPBE's"}, "formation_energy_eV": {"reaction": "CH4(g) + SiH4(g) + 3 HF(g) → SiF3CH3* + 4 H2(g)", "rev-vdW-DF2": -4.15, "r²SCAN+rVV10": -4.44, "optB88-vdW": -4.39, "RPBE": -3.27, "range": "1.17 eV, 29% of their mean size (0.29 eV without RPBE)", "signs": "agree"}, "desorption": {"about": "Whole, by detailed balance with an ideal gas, assuming that every collision sticks with no barrier, on 15 sites a nm². It may react sooner. The adsorbate's atoms vibrate harmonically on a rigid slab, with imaginary modes and those under 50 cm⁻¹ raised to that, which understates the entropy of what is loosely bound.", "°C": [200, 300, 400], "rev-vdW-DF2_zero_point_change_on_adsorbing_eV": 0.01, "free_energy_of_adsorption_at_10_Pa_eV": {"rev-vdW-DF2": [0.85, 1.07, 1.29], "r²SCAN+rVV10": [0.81, 1.03, 1.25], "optB88-vdW": [0.76, 0.98, 1.2]}, "log10_rate_constant_per_s": {"rev-vdW-DF2": [13.0, 13.3, 13.5], "r²SCAN+rVV10": [12.6, 13.0, 13.2], "optB88-vdW": [12.0, 12.5, 12.8], "range": [1.0, 0.8, 0.7]}, "unbound_at_this_structure_or_too_weakly_bound_for_a_rate_in": ["RPBE"]}, "in_rev-vdW-DF2": {"bonded": "no bond to the slab", "bonds_to_the_slab_Å": "none, and the nearest contact is 3.31 Å", "own_bonds_Å": {"C1–H2": 1.1, "C1–H3": 1.1, "C1–H4": 1.1, "C1–Si5": 1.83, "Si5–F6": 1.59, "Si5–F7": 1.6, "Si5–F8": 1.59}, "bader_charge_e": -0.07, "bader_charges_e": {"C1": -0.78, "H2": 0.04, "H3": 0.04, "H4": 0.04, "Si5": 3.17, "F6": -0.84, "F7": -0.88, "F8": -0.85}, "work_function_eV": {"clean": 4.95, "with_it": 4.94}, "largest_move_of_a_slab_atom_Å": 0.02, "wavenumbers_cm-1": "6i 19 27 31 37 53 130 210 213 306 314 363 668 770 771 859 917 937 1260 1397 1400 2953 3026 3037", "poses_and_their_eV_above_it_on_the_structures_mesh": [["no bond to the slab", 0.0], ["no bond to the slab", 0.02]], "structure_Å": "C1 0.00 0.00 3.22; H2 -0.50 0.00 2.24; H3 -0.77 -0.07 4.00; H4 0.53 0.96 3.34; Si5 1.17 -1.40 3.33; F6 1.92 -1.44 4.74; F7 2.32 -1.32 2.22; F8 0.46 -2.82 3.15"}, "run_times": ["a search for a fragment's poses with the learned potential PET-MAD (62 atoms): 371 s on 16 vCPUs (AMD EPYC).", "relaxations with a learned potential, and not DFT (62 atoms): 19 s on one shared H100.", "rev-vdW-DF2 relaxation of a slab, 6 runs (54 to 62 atoms): 18 to 469 s each on 16 vCPUs (AMD EPYC, Intel Xeon).", "rev-vdW-DF2 single point on a slab, with a search for lower electronic states, 3 runs (54 to 62 atoms): 10 to 330 s each on 16 vCPUs (AMD EPYC, Intel Xeon).", "r²SCAN+rVV10 single point on a slab, with a search for lower electronic states, 2 runs (54 to 62 atoms): 155 to 227 s each on 16 vCPUs (Intel Xeon).", "optB88-vdW single point on a slab, with a search for lower electronic states, 2 runs (54 to 62 atoms): 34 to 75 s each on 16 vCPUs (AMD EPYC, Intel Xeon).", "RPBE single point on a slab, with a search for lower electronic states, 2 runs (54 to 62 atoms): 37 to 42 s each on 16 vCPUs (AMD EPYC, Intel Xeon).", "rev-vdW-DF2 force constants of an adsorbate by finite differences in the DFT code, 2 runs (62 atoms): 169 to 368 s each on 16 vCPUs (AMD EPYC, Intel Xeon)."]}